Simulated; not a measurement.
{"formula": "CePt", "space_group": "Cmcm", "property": "electron–phonon coupling and superconductivity", "method": {"name": "An attempt at harmonic phonons and their coupling to the electrons by linear response in r²SCAN, without spin–orbit coupling, and then at the isotropic Eliashberg equations, with an assumed μ* of 0.13, the conventional value (arXiv:cond-mat/9604124), which we take at the phonons' root mean square energy", "program": "dft", "known_error": "In our tests on 39 superconductors it gave 0.3 to 5.5 times the measured transition temperature, and typically 1.3 times, on 20 its λ was typically 1.5 times the value inferred from experiment, and a few metals that hardly superconduct, or don't, got transitions of up to 12 K, but no crystal in those tests has f electrons among its bands."}, "notes": ["The remaining notes are on the crystal's structure and ground state.", "r²SCAN leaves the 4f electron of trivalent Ce at the Fermi level, which can make an insulator a metal. A partly filled 4f shell has several states in r²SCAN, and a calculation can end in one that is up to 0.1 eV per atom above the lowest.", "r²SCAN can give a metal moments that are too large, or that the real one lacks, and can choose the wrong order."], "caution": "Some of these results are doubtful; see the notes after them.", "structure": {"cell": {"a": 3.899, "b": 11.183, "c": 4.423}, "sites": [["Ce", "4c", 0, 0.1367, 0.25], ["Pt", "4c", 0, 0.4077, 0.25]], "relaxed_in": "r²SCAN", "starting_structure": "a measured one from the Crystallography Open Database"}, "values": {"electron_phonon_coupling_lambda": null, "superconducting_temperature_K": null}, "ground_state": {"method": "r²SCAN", "program": "dft", "energy_above_hull_meV_per_atom": 0, "magnetic_order": "ferromagnetic", "kind_of_order_is_decided_in_this_method": false}, "notes_on_the_results": {"notes": ["No value is given. The ground state has moments, which a run in PBEsol didn't keep, and this calculation is of the crystal without them.", "The run's numbers follow all the same. They may be far off.", "The DFT code relaxed the crystal again in r²SCAN, where its volume is 3.7% smaller. Linear response gave its harmonic phonons and their coupling to the electrons, on a mesh that stands for a supercell 11 Å wide. The electrons' smearing of 0.4 eV, with which the phonons were calculated, can hide a weak charge-density wave. For the sums over the Fermi surface, the phonons and their coupling were interpolated onto a much denser mesh.", "Coupling: λ = 0.30, with 2.53 states per eV per atom at r²SCAN's Fermi level. The phonons that couple have a logarithmic mean of 8.8 meV and a root mean square of 10.8 meV, so λ⟨ω²⟩ = 35 meV². That product goes inversely as the mass of the atoms that move, so it weighs light atoms most, and compares the strength of scattering only between crystals of like masses. The highest phonon is 18.8 meV.", "Phonons under 9.7 meV give half of λ. By wavevector, the 37% of the zone that couples most strongly gives half. The three lowest of the 12 branches give 37%. By the atoms that move, Ce gives 0.14 and Pt gives 0.15.", "Transition: the isotropic Eliashberg equations give none down to 0.1 K with an assumed repulsion of μ* = 0.13, or even 0.10.", "The coupling makes the electrons 1 + λ = 1.30 times as heavy, and with that their heat capacity over the temperature is γ = 15.47 mJ/(mol K²) per formula unit. The bands alone give a plasma energy of E = 3.4 eV and a Fermi speed of v = 0.20 × 10⁶ m/s, in the mean over directions. With no isotropic transition, no gap, penetration depth or coherence length is given.", "With an eighth of the points on the mesh for the Fermi surface, λ comes out within 1%. The density of states on the mesh for the Fermi surface is 9% above the converged one, so λ is probably about as much too high. The figure that is given for the states at the Fermi level is the converged one, and not the mesh's. There were 2 runs, in which the phonons' mesh, the k-points and the Fermi surface's mesh stood for supercells of the following widths. At 11, 33 and 89 Å, the Fermi surface wasn't well resolved, and λ was 0.30. The run at 11, 33 and 133 Å gave this result. The phonons' own mesh wasn't refined. The phonons were calculated directly at none of the wavevectors that would double the primitive cell, so an instability there could be missed.", "r²SCAN treats the f electrons of Ce as ordinary band electrons, which is wrong where they are nearly localised. Their repulsion, which is left out, makes them heavier, and can break pairs or bind them without phonons, so the real heat capacity and transition may be quite different. Spin–orbit coupling is left out, which may matter with Ce and Pt.", "The remaining notes are on the crystal's structure and ground state.", "Learned potentials relaxed some other structures of this formula and put them higher, and DFT didn't calculate them, so one may still be lower.", "The magnetic order is undecided, since the lowest states are too close to rank with confidence.", "Spin–orbit coupling takes the ground state's density of states at the Fermi level from 1.84 to 2.60 per eV per atom. So large a change may come from a sharp peak, and is then unreliable."]}, "run_times": {"this_property": ["r²SCAN single point (4 atoms, 100 k-points): 6 s on 4 vCPUs (Intel Xeon).", "r²SCAN relaxation (4 atoms, 420 k-points, 6 steps): 18 s on 4 vCPUs (Intel Xeon).", "r²SCAN relaxation (4 atoms, 2,160 k-points, 4 steps): 17 s on 16 vCPUs (AMD EPYC).", "r²SCAN DFPT electron–phonon coupling with its ground state, Boltzmann resistivity and Eliashberg equations, 2 runs (4 atoms, 405 k-points, 15-point q-mesh): 39 min (7,680-point fine k- and q-mesh) and 76 min (25,920-point fine k- and q-mesh) on 60 vCPUs (Intel Xeon).", "Together these used 115 vCPU-hours."]}}